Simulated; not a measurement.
{"formula": "Rb3OBr", "space_group": "Pnma", "property": "refractive index and optical absorption", "method": {"name": "r²SCAN+rVV10 by independent particles, moved to HSE06's gap, without excitons, local fields, phonons or spin–orbit coupling", "program": "dft", "known_error": "In our tests on 54 crystals with direct gaps over 1.2 eV, it missed the refractive index measured below the gap by 3% on average, while Abbe numbers were about a quarter too high, and absorption near the edge was often only half the measured."}, "notes": ["The onsets share the error of HSE06's gap. In our tests on 150 semiconductors to which it gave 1 to 4 eV, HSE06 missed the measured gap by 0.3 eV on average, and was up to about 1 eV too narrow in ionic ones.", "The remaining notes are on the crystal's structure and ground state.", "The gap in r²SCAN+rVV10 is typically 20 to 30% too narrow, by our tests."], "values": {"refractive_index_at_long_wavelengths": 1.72, "electronic_permittivity": 2.95, "refractive_index_at_589_nm": 1.78, "refractive_index_at_589_nm_by_polarisation": {"along a": 1.79, "along b": 1.76, "along c": 1.81}, "birefringence_at_long_wavelengths": 0.032, "birefringence_at_589_nm": 0.046, "abbe_number": null, "onset_of_direct_absorption_at_1_per_μm_eV": 2.67, "onset_above_band_gap_eV": 0.29, "onset_of_direct_absorption_at_10_per_μm_eV": 4.19, "direct_absorption_at_589_nm_per_μm": 0, "efficiency_of_an_ideal_solar_cell_0.5_μm_thick_by_direct_absorption_percent": 8.0}, "structure": {"cell": {"a": 8.928, "b": 4.317, "c": 16.013}, "sites": [["Rb", "4c", 0.0234, 0.25, 0.0933], ["Rb", "4c", 0.1746, 0.25, 0.4992], ["Rb", "4c", 0.2933, 0.25, 0.7946], ["O", "4c", 0.1687, 0.25, 0.9397], ["Br", "4c", 0.4115, 0.25, 0.1721]], "relaxed_in": "r²SCAN+rVV10", "starting_structure": "a guess, made by putting other elements into another crystal's structure, and relaxing or resizing it with learned potentials"}, "ground_state": {"method": "r²SCAN+rVV10", "program": "dft", "energy_above_hull_meV_per_atom": 0, "magnetic_order": "none"}, "notes_on_the_results": {"notes": ["Every transition is moved up by 0.84 eV, which makes the least direct gap 2.52 eV, as in HSE06. The band gap in HSE06 is 2.38 eV, and without phonons nothing is absorbed between the two.", "The transition across r²SCAN+rVV10's least direct gap, at Γ, is forbidden or nearly so: its Kane energy 2|p|²/m is under 0.01 eV. No transition at that point up to 3.0 eV higher has a mean Kane energy of 1 eV.", "The polarisations' onsets lie close together: their spread, from where one reaches 1 per μm to where all do, is 0.05 eV.", "Up to 10 eV, the mean ε₂, smoothed by 0.1 eV, has peaks of 1.9 at 4.5 eV and 3.1 at 8.8 eV.", "The mean index rises by 0.0823 from 656 to 486 nm, for an Abbe number of 9.5, which doesn't count, since the crystal absorbs at or near those wavelengths.", "Sunlight (AM1.5G) offers 7.7 mA/cm² above the band gap of 2.38 eV, of which a film 500 nm thick on a mirror, with no reflection at its front, absorbs 4.2 by direct transitions. With only the radiative loss of a perfect absorber with that gap, a film's efficiency would be 8.0%."]}, "run_times": {"this_property": ["HSE06 single point with band energies (20 atoms, 24 k-points, bands at 4 k-points): 61 s on 32 vCPUs (Intel Xeon).", "r²SCAN+rVV10 single point with independent-particle optics (20 atoms, 36 k-points, 18-point k-mesh for the optics, 188 bands, k·p interpolation between the k-points): 3.0 min on 4 vCPUs (Intel Xeon).", "r²SCAN+rVV10 single point with independent-particle optics (20 atoms, 36 k-points, 1 k-point for the optics, 38 empty bands): 78 s on 4 vCPUs (Intel Xeon).", "Together these used 50 vCPU-minutes."]}}